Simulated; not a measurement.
{"formula": "GeSi", "space_group": "P2_1", "property": "relaxed structure and formation energy", "method": {"name": "r²SCAN", "program": "dft", "known_error": "On alloys and other crystals with few anions or none in our tests, it missed measured formation enthalpies by 0.05 eV per atom and volumes by 1.5% on average. Its competing phases and elements may have used one too. Put on one zero, their energies agreed within 0.13 meV per atom in nine of ten, but about one magnetic run in fifty ended in another state."}, "notes": ["A learned potential took the relaxation's first steps, and DFT finished it. No distortion of lower symmetry was looked for, except any that an order of spins or orbitals brings, so the crystal may be unstable against one.", "The hull is built from a list of measured and predicted phases of these elements, in the same method. Most of those were relaxed by a learned potential and then loosely by DFT, which in a few left the potential's cell as it was.", "A label such as Ge1 counts that element's sites, in the structure's order.", "The formation energy is relative to diamond Ge and diamond Si.", "The relaxed crystal is itself among the listed phases, one from the Materials Project."], "caution": "Some of these results are doubtful; see the notes after them.", "values": {"formation_energy_eV_per_atom": 0.008, "energy_above_hull_meV_per_atom": 8, "cohesive_energy_eV_per_atom": 4.27, "band_gap_eV": 0.67, "gap_is_direct": false, "least_direct_gap_eV": 0.78, "density_g_per_cm3": 3.91, "volume_Å3_per_atom": 21.36, "magnetic_order": "none", "dimensions_of_bonding": 3, "is_polar": true, "nearest_neighbours_Å": {"Si–Si": 2.35, "Ge–Si": 2.39}, "neighbours": {"Ge1, Ge2, Ge3 and Ge5": "3 Si at 2.40 to 2.42 Å and 1 Ge at 2.45 to 2.46 Å", "Ge4, Ge6, Ge7 and Ge8": "1 Si at 2.39 to 2.41 Å and 3 Ge at 2.43 to 2.45 Å", "Si1, Si2, Si3 and Si4": "1 Si at 2.35 to 2.36 Å and 3 Ge at 2.39 to 2.41 Å", "Si5, Si6, Si7 and Si8": "3 Si at 2.36 to 2.37 Å and 1 Ge at 2.40 to 2.42 Å"}, "lowest_mixture_of_other_formulas": [{"formula": "Ge", "share_of_atoms": 0.5}, {"formula": "Si", "share_of_atoms": 0.5}], "energy_above_that_mixture_meV_per_atom": 8}, "measured": ["Measured on Si0.5Ge0.5 (alloy, amorphous): optical gap 1.43 eV (film, hydrogenated a-Si,Ge:H, about 50 at.% Ge, magnetron sputtered, Tauc plot).", "Measured on Si0.5Ge0.5 (alloy, amorphous): optical gap 1.45 eV (film, hydrogenated a-Si,Ge:H, about 50 at.% Ge, glow discharge, Tauc plot)."], "structure": {"cell": {"a": 11.099, "b": 5.55, "c": 11.099, "beta": 90}, "sites": [["Ge", "2a", 0.0009, 0, 0.3764], ["Ge", "2a", 0.123, 0.2595, 0.9978], ["Ge", "2a", 0.1269, 0.7593, 0.7498], ["Ge", "2a", 0.247, 0.0003, 0.1262], ["Ge", "2a", 0.249, 0.5078, 0.3783], ["Ge", "2a", 0.3731, 0.7491, 0.9979], ["Ge", "2a", 0.3768, 0.2493, 0.2538], ["Ge", "2a", 0.4971, 0.0082, 0.8716], ["Si", "2a", 0.0008, 0.5077, 0.1264], ["Si", "2a", 0.1231, 0.7494, 0.2501], ["Si", "2a", 0.1268, 0.2496, 0.5016], ["Si", "2a", 0.2507, 0.5009, 0.8715], ["Si", "2a", 0.2526, 0.008, 0.6234], ["Si", "2a", 0.373, 0.2592, 0.7459], ["Si", "2a", 0.3769, 0.759, 0.5017], ["Si", "2a", 0.4972, 0.5012, 0.6216]], "relaxed_in": "r²SCAN", "before_relaxation": {"source": "a calculated one from the Alexandria database", "space_group": "P2_1", "cell": {"a": 11.194, "b": 5.598, "c": 11.195, "beta": 90.01}, "sites": [["Ge", "2a", 0.0009, 0, 0.3768], ["Ge", "2a", 0.1226, 0.2613, 0.9974], ["Ge", "2a", 0.1273, 0.7611, 0.7496], ["Ge", "2a", 0.2464, 0.0002, 0.1265], ["Ge", "2a", 0.2489, 0.5093, 0.379], ["Ge", "2a", 0.3727, 0.7487, 0.9975], ["Ge", "2a", 0.3773, 0.249, 0.2547], ["Ge", "2a", 0.4965, 0.0097, 0.8709], ["Si", "2a", 0.0009, 0.5092, 0.1266], ["Si", "2a", 0.1227, 0.7491, 0.2503], ["Si", "2a", 0.1272, 0.2494, 0.502], ["Si", "2a", 0.2508, 0.5009, 0.8706], ["Si", "2a", 0.2533, 0.0096, 0.6231], ["Si", "2a", 0.3727, 0.2609, 0.7449], ["Si", "2a", 0.3773, 0.7607, 0.502], ["Si", "2a", 0.4966, 0.5014, 0.6208]]}}, "notes_on_the_results": {"notes": ["With a gap as narrow as this crystal's, r²SCAN can put the wrong valley lowest, as it does in Ge.", "Another structure of this formula, one from the Materials Project in space group F-43m, lies 5 meV per atom above the crystal, which counts as a tie, and has nearly the same volume.", "No moments survive from a start with parallel spins.", "The band gap is indirect, from Γ to the zone-boundary point k = (0, 0, 0.5). At their nearest, the two edges' k-points lie 0.28 Å⁻¹ apart. The least direct gap lies at Γ. Here k is in the reciprocal axes of the conventional cell.", "At its size, the gap in r²SCAN is typically 20 to 40% too narrow, by our tests, and can be under half the real one."]}, "run_times": {"relaxation_and_ground_state": ["The learned potential PET-MAD, first guess at the structure, which DFT may not use (32 atoms): 25 s on 4 vCPUs (AMD EPYC).", "r²SCAN single point, 2 runs (32 atoms): 23 s (12 k-points, spin-polarised) and 30 s (72 k-points) on 16 vCPUs (AMD EPYC).", "r²SCAN relaxation (32 atoms, 36 k-points, 4 steps): 30 s on 16 vCPUs (AMD EPYC).", "r²SCAN single point with band energies, 2 runs (32 atoms, 40 k-points): 38 s (bands at 28 k-points) and 66 s (bands at 73 k-points) on 16 vCPUs (AMD EPYC).", "Together these used 52 vCPU-minutes."]}}